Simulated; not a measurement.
{"formula": "YScO3", "space_group": "Pnma", "property": "point defect", "of": {"defect": "interstitial O"}, "method": {"name": "r²SCAN supercell at one k-point, searched from several starting structures in PBEsol, relaxed in VASP, given its energies by single points in our DFT code, corrected for its size, and set against HSE06's band edges", "program": "VASP 6.6.1 for the supercells' structures, with our DFT code for their energies, our DFT code for the band edges and the permittivity, our DFT code for the search for higher spins, and pydefect 0.10.1 for the correction", "known_error": "This sort of defect wasn't checked systematically, but donors' levels deeper than 0.1 eV were 0.4 eV from measured ones on average, and anion vacancies' 0.6 eV; formation energies were 0.5 eV off for Schottky and Frenkel pairs, nearly all in halides, and a like calculation of neutral oxygen vacancies was 0.8 eV off. All those tests but the oxygen vacancies' had VASP's energies for the supercells, and not our DFT code's. For those energies the cells weren't relaxed again in our DFT code, which would usually change the energies only slightly. A capture's relaxation and emission peak are more sensitive to that."}, "notes": ["Charges from +2 to −2 were calculated, in a supercell of 80 atoms whose images lie 10.8 Å apart. There, at one mean-value k-point, away from Γ, VASP relaxed 16 defect structures with PBEsol, and then, with r²SCAN, the best at each charge that the defect held. A relaxation stops, often at its first step in the second functional, once it is predicted to gain under 4 meV more in the first or 8 meV in the second, and that gain is counted. One that runs out of steps may have up to 50 meV left. The size correction (after Kumagai and Oba) uses a static permittivity of 21 to 34 by axis.", "The remaining notes are on the crystal's structure and ground state.", "The gap in r²SCAN is typically 20 to 30% too narrow, by our tests."], "values": {"host_band_gap_eV": 6.33, "stable_charges": null, "transition_levels": [{"charges": "+2/+1", "above_valence_band_eV": null, "below_conduction_band_eV": null}, {"charges": "+1/0", "above_valence_band_eV": null, "below_conduction_band_eV": null}, {"charges": "0/-2", "above_valence_band_eV": 2.44, "below_conduction_band_eV": 3.9}], "formation_energy_with_fermi_level_at_valence_band_top_eV": {"+2": 1.4, "+1": null, "0": 2.45, "-1": 5.09, "-2": 7.32}, "formation_energy_with_fermi_level_in_mid_gap_eV": 0.99, "growth_for_these_energies": {"favours_the_defect": "most", "chemical_potentials_from_elements_at_0_K_eV": {"O": -1.1}, "in_equilibrium_with": ["the phases into which the crystal would decompose, in its place", "O₂ gas at 1000 K and 1 bar"]}, "opposite_growth": {"chemical_potentials_from_elements_at_0_K_eV": {"O": -6.43}, "in_equilibrium_with": ["the phases into which the crystal would decompose, in its place", "elemental Sc", "solid Y₃ScO₆ (structure by analogy)"], "adds_to_formation_energy_eV": 5.33}, "unpaired_electrons": {"+2": 2, "+1": 1, "0": 0, "-2": 0}, "capture_of_a_carrier": {"charge_before": 0, "captures": "electron", "zero_phonon_line_eV": 3.69, "relaxation_energy_eV": null, "mean_phonon_energy_meV": null, "huang_rhys_factor": null, "classical_barrier_to_nonradiative_capture_eV": null, "emission_peak_if_radiative_eV": null, "emission_width_at_300_K_eV": null}}, "structure": {"cell": {"a": 5.712, "b": 7.911, "c": 5.421}, "sites": [["Y", "4c", 0.0631, 0.25, 0.4803], ["Sc", "4a", 0, 0, 0], ["O", "4c", 0.4433, 0.25, 0.6292], ["O", "8d", 0.1939, 0.5677, 0.691]], "relaxed_in": "r²SCAN", "starting_structure": "a calculated one from the Materials Project"}, "ground_state": {"method": "r²SCAN", "program": "our DFT code", "energy_above_hull_meV_per_atom": 15, "magnetic_order": "none"}, "notes_on_the_results": {"notes": ["Aligned by the mean electrostatic potential, HSE06's valence-band top lies 0.71 eV below r²SCAN's, and its conduction-band bottom 0.54 eV above r²SCAN's, whose gap is 5.08 eV with the supercell's settings. Unless it is said below, a deep level stays put while those edges move, so its depth changes by that edge's shift.", "The formation energies and levels are from single points in our DFT code with r²SCAN, at the same k-point, on the structures that VASP relaxed: the perfect cell's and the defect's at charges of +2, +1, 0, −1 and −2. The elements' energies are our DFT code's too, as the chemical potentials are. The structures, the spins, the orbitals that decide which states count and the relaxation that follows a capture are VASP's. So are r²SCAN's own gap and band edges above, and the energy by which the perfect crystal traps a carrier, which therefore compares only roughly with the energies here.", "The level (0/−2) takes more than one electron at once (negative U), and there the charge −1 lies 0.20 eV higher.", "At a charge of −2, it has 2 Sc at 2.10 Å, 2 Y at 2.16 to 2.25 Å and 3 O at 2.33 to 2.37 Å, and 3 O atoms have moved 0.6 to 0.7 Å away from it. At a charge of 0, it has 1 O at 1.49 Å. At a charge of +1, with one unpaired electron and 64% of the atoms' spin on three O, it has 1 O at 1.45 Å. At a charge of +2, with two unpaired electrons and 78% of the atoms' spin on four O, it has 1 O at 1.36 Å.", "These energies put the crystal 15 meV per atom above its competing phases of other formulas, which is within the functional's error, so it is taken as level with them, which narrows the chemical potentials' range or fixes them. From its element at 0 K, whatever else that would form, it costs 1.10 eV less.", "Where a closed shell's last filled and first empty orbitals lay close in energy and were at least partly localised, our DFT code relaxed it in r²SCAN both without spin and as a triplet. For the charge of +2, where they lay 0.20 eV apart, the triplet was then relaxed in VASP too, and there it lies 0.50 eV lower than the closed shell, and so takes its place. No state with opposed spins and no net moment was sought.", "At a charge of 0 the defect can capture an electron from the conduction-band bottom, which frees 3.69 eV. The energy that the atoms then give to phonons is uncertain, since before they move the captured carrier may lie partly in a band, so it isn't given, and nor is what follows from it. Any error in HSE06's gap passes into these energies. This capture is at the level (0/−1), 2.64 eV above the valence-band top and 3.69 eV below the conduction-band bottom. That isn't among the levels above, since the state at a charge of −1 seems to miss being stable by 0.20 eV (which isn't settled) where it comes nearest. In that state, with one unpaired electron and 53% of the atoms' spin on one O, it has 2 O at 2.08 to 2.18 Å, 2 Y at 2.24 Å and 1 Sc at 2.33 Å. The electron is taken from its band's edge, though by this method it first traps itself in this crystal, by 0.47 eV, which would lower the zero-phonon line by as much.", "This method gives each carrier all of its band edge's move from r²SCAN to HSE06, or none of it, though a carrier may really take a part. Carriers that several atoms near the defect share are given none, which may leave the calculated state too low at a charge of +2 and +1. So the energy at a charge of +1 turns on that, and isn't settled. That leaves the list of stable charges and the levels (+2/+1) and (+1/0) unsettled.", "These numbers aren't settled, and are only for information. The charges that came out stable are +2, +1, 0 and −2. With the Fermi level at the valence-band top, the formation energy came out at 1.72 eV at a charge of +1. Counted from the valence-band top, the runs put the level (+2/+1) at 0.33 eV and the level (+1/0) at 0.73 eV.", "O₂ is taken as no richer than at 1000 K and 1 bar, and all else is at 0 K. With the Fermi level less than 2.67 eV below the conduction-band bottom its energy is below zero, so it would form until it had pushed the Fermi level back.", "By this method, the last hole at a charge of +2 is bound hardly more deeply, if at all, than one that traps itself in the perfect crystal, which gains 0.47 eV with its self-interaction avoided. So it may belong or pass to the host, and that charge may not be stable. Each charge's spin was chosen in PBEsol, unless a triplet was run as above, and at a k-point that splits degenerate levels, so a higher one may be the true one. Only its likeliest places were calculated, so a lower one may have been missed. Only the nearest neighbours are listed, so longer bonds may be left out. HSE06 often makes so wide a gap too narrow, by a few tenths of an eV or, in the widest, by over 2 eV, so levels may lie further from one edge or both than is given, and one just inside the true gap may be missed. The edges' error also passes into the formation energies of charged states, and of those with a shallow or localised carrier."]}, "run_times": {"this_property": ["Our DFT code, r²SCAN single point, 7 runs: from 6 s (20 atoms, 36 k-points) to 72 s (81 atoms, 1 k-point, spin-polarised, charged cell) on 4 vCPUs, summing to 5.5 min.", "Our DFT code, HSE06 single point with band energies (20 atoms, 24 k-points, bands at 1 k-point): 37 s on 16 vCPUs (AMD EPYC).", "Our DFT code, r²SCAN single point with band energies (20 atoms, 90 k-points, bands at 4 k-points): 14 s on 4 vCPUs (AMD EPYC).", "Our DFT code, r²SCAN DFPT Γ-point phonons, permittivity and Born charges with their ground state (20 atoms, 36 k-points, further k-points of its own for the field's response): 38 s on 16 vCPUs (AMD EPYC).", "pydefect, finite-size charge corrections, 19 runs: 2 to 4 s each on 4 vCPUs (AMD EPYC), summing to 46 s.", "Our DFT code, r²SCAN relaxation of a supercell's atoms, to compare its spins, 2 runs (81 atoms, 1 k-point): 2.3 min (3 steps) and 21 min (spin-polarised, 15 steps) on 4 vCPUs (Intel Xeon).", "Its runs, timed or not, include those on the perfect crystal, and any on an element, but not those behind its hull of competing phases."]}}